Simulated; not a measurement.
{"formula": "Sr3GeO5", "space_group": "P4/ncc", "property": "Seebeck coefficient against doping and temperature", "of": {"carriers": "electrons"}, "method": {"name": "Boltzmann equation at a constant relaxation time, on HSE06's bands with spin–orbit coupling, as our own script fitted them to its levels and r²SCAN's", "program": "The DFT code and BoltzTraP2 26.3.1", "known_error": "In our only tests with gaps over 1 eV in r²SCAN, on three oxides and TiCoSb, whose gaps reach 2.2 eV, it fell short of all 14 measured coefficients, typically by a third. Our checks add no k-points between the lines that a note describes, so a value can occasionally be off by several times what they show, above all where many bands cross near an edge, as in a supercell."}, "notes": ["Each mass is that of one parabolic band with as many electrons and the same conductivity or Seebeck coefficient.", "The values without an axis are for grains of all orientations side by side.", "While one sign of carrier conducts, the coefficient depends on how the relaxation time changes with energy, and not on its length. The second set of values has scattering in proportion to the density of states, which in doped crystals missed measurements by more, nearly always falling short, and sometimes had the wrong sign.", "The highest power factor is sought among the dopings of 10¹⁷ to 10²¹ per cm³ that give the coefficient the carriers' own sign, and leave the Fermi level within 0.5 eV of the gap.", "Doping only moves the Fermi level in the static crystal's bands, which is crude at 10²¹ per cm³. Phonon drag and polarons are left out, and whether the crystal can be so doped or so heated isn't calculated.", "The remaining notes are on the crystal's structure and ground state.", "The gap in r²SCAN is typically 20 to 30% too narrow, by our tests."], "caution": "Some of these results are doubtful; see the notes after them.", "structure": {"origin_choice": 2, "cell": {"a": 7.073, "c": 11.117}, "sites": [["Sr", "4c", 0.25, 0.25, -0.0114], ["Sr", "8f", 0.0559, 0.9441, 0.25], ["Ge", "4b", 0.75, 0.25, 0], ["O", "4c", 0.25, 0.25, 0.2079], ["O", "16g", 0.163, 0.5755, 0.4023]], "relaxed_in": "r²SCAN", "starting_structure": "a calculated one from the Materials Project"}, "values": {"net_doping_per_cm3": [1e+18, 1e+19, 1e+20, 1e+21], "seebeck_coefficient_microvolt_per_K": {"300 K": [-374, -186, -55, null], "600 K": [-464, -270, -104, null], "900 K": [-518, -322, -143, null]}, "seebeck_coefficient_with_scattering_by_density_of_states_microvolt_per_K": {"300 K": [-330, -146, -34, null], "600 K": [-416, -224, -69, null], "900 K": [-468, -272, -101, null]}, "seebeck_coefficient_by_axis_microvolt_per_K": {"a": {"300 K": [-374, -186, -56, null], "600 K": [-464, -270, -104, null], "900 K": [-518, -322, -143, null]}, "c": {"300 K": [-374, -186, -55, null], "600 K": [-464, -270, -104, null], "900 K": [-518, -322, -144, null]}}, "conductivity_over_relaxation_time_1e18_per_ohm_m_s": {"300 K": [0.07, 0.7, 6.5, null], "600 K": [0.068, 0.68, 6.4, null], "900 K": [0.066, 0.66, 6.3, null]}, "conductivity_over_relaxation_time_by_axis_1e18_per_ohm_m_s": {"a": {"300 K": [0.069, 0.69, 6.5, null], "600 K": [0.067, 0.67, 6.4, null], "900 K": [0.065, 0.65, 6.2, null]}, "c": {"300 K": [0.072, 0.71, 6.7, null], "600 K": [0.07, 0.69, 6.6, null], "900 K": [0.068, 0.67, 6.5, null]}}, "fermi_level_above_the_conduction_band_bottom_eV": {"300 K": [-0.05, 0.03, 0.19, null], "600 K": [-0.15, -0.02, 0.18, null], "900 K": [-0.27, -0.09, 0.16, null]}, "conductivity_mass_in_electron_masses": {"300 K": [0.4, 0.4, 0.43, null], "600 K": [0.41, 0.42, 0.44, null], "900 K": [0.43, 0.43, 0.45, null]}, "seebeck_mass_in_electron_masses": {"300 K": [0.39, 0.39, 0.4, null], "600 K": [0.4, 0.4, 0.41, null], "900 K": [0.4, 0.4, 0.41, null]}, "highest_power_factor_over_relaxation_time_1e10_W_per_m_K2_s": {"300 K": 2.6, "600 K": 7.2, "900 K": 13}, "doping_at_that_power_factor_per_cm3": {"300 K": 2e+19, "600 K": 6e+19, "900 K": 1e+20}, "seebeck_coefficient_at_that_power_factor_microvolt_per_K": {"300 K": -130, "600 K": -134, "900 K": -133}, "gap_of_these_bands_eV": 4.62}, "ground_state": {"method": "r²SCAN", "program": "dft", "energy_above_hull_meV_per_atom": 6, "magnetic_order": "none"}, "notes_on_the_results": {"notes": ["The bands are r²SCAN's, corrected by a fit to HSE06's own levels at 34 k-points. Near the edges the fit misses a point that is left out of it by about 2 meV, on average.", "The bands have a gap of 4.62 eV, against a gap of 3.67 eV in r²SCAN with spin–orbit coupling.", "Within 0.3 eV of their bottom, the conduction bands have minima at Γ (one valley).", "The sums count the calculated bands' states within 1.2 eV of the band edges, with BoltzTraP2's limit on the Fermi function's argument (fd._FD_XMAX) set to 60. For the second set, our script finds the mean squared velocity at each energy in bins of 0.005 meV, on up to eight randomly shifted k-meshes.", "BoltzTraP2 interpolated the bands from 585 k-points that symmetry leaves distinct, and misses further points near the edges by about 1 meV. The crystal's lattice planes lie up to 11.1 Å apart, so each k-point near a band edge was put on a line of 16 across the zone, at right angles to those planes. As a check, the sums were repeated with lines of half as many, and with a Fourier series that is smoother from one line to the next, each time with other random shifts. That changes the given tables of Seebeck coefficients and conductivities by 2% or less, with a coefficient's size taken as at least 86 μV/K and at most 500.", "A null Seebeck coefficient at one doping is where the Fermi level would lie over 0.5 eV beyond the gap, which wasn't calculated.", "The remaining notes are on the crystal's structure and ground state.", "The crystal's relaxation moved far from the starting structure."]}, "run_times": {"this_property": ["r²SCAN+SOC single point with band energies, 6 runs (36 atoms, 16 k-points): from 19 s (bands at 4 k-points) to 96 s (bands at 55 k-points) on 16 vCPUs (Intel Xeon), summing to 7.2 min.", "Gaussian-process model of a hybrid's correction to the bands, 3 runs: 2 to 3 s each on 4 vCPUs (Intel Xeon), summing to 7 s.", "HSE06+SOC single point with band energies, 5 runs (36 atoms, 8 k-points, bands at 6 k-points, light settings): 2.2 to 3.0 min each on 32 vCPUs (Intel Xeon), summing to 13 min.", "r²SCAN+SOC single point with band energies, 8 runs (36 atoms, 16 k-points): from 70 s to 5.0 min (both of those: bands at 51 k-points) on 16 vCPUs (Intel Xeon), summing to 22 min.", "BoltzTraP2, band interpolation and Boltzmann transport, 3 runs (36 atoms, 14 bands): from 14 s (304 irreducible k-points) to 15 s (585 irreducible k-points) on 4 vCPUs, summing to 44 s.", "BoltzTraP2, band interpolation and search for valleys (36 atoms, 14 bands, 182 irreducible k-points): 3 s on 4 vCPUs (Intel Xeon).", "Together these used 15 vCPU-hours."]}}